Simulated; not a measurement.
{"compound": "V(iPr-amd)(C5Me5)Cl", "formula": "C18H32ClN2V", "g_per_mol": 362.9, "ligands_with_charges_guessed_from_their_bond_lengths": {"iPr-amd": "CC(C)N=C(C)[N-]C(C)C, bound by 2 N", "C5Me5": "Cc1c(C)c(C)[c-](C)c1C, bound by 5 C", "Cl": "[Cl-], bound by 1 Cl"}, "crystal": "The start is a measured structure (at 150 K, Keane et al., 2014, doi:10.1021/ja505309j; COD 4122178). As it's used here, it's in P2_1/c and is made of molecules, with 4 C18H32ClN2V in a primitive cell.", "method": "Plane-wave PAW DFT in VASP 6.6.1, at 520 eV, without spin–orbit coupling. rev-vdW-DF2 relaxed the crystal, with its cell and in its starting symmetry unless a mode at Γ proved clearly unstable, and the free molecule. r²SCAN-D4, r²SCAN+rVV10 and, in all but the dearest crystals, PBE0-D4 are single points on those structures. The compound is taken to stay this crystal and to evaporate whole: melting, other crystal forms, the loss of a ligand and decomposition weren't calculated, so a value doesn't show that it can be sublimed. Each molecule is in a cube that keeps it over 9 Å from its images, with a dipole correction. The crystal's k-mesh is 2×2×1 for its energies, in a primitive cell of 9.0×12.8×16.6 Å, and repeats over at least 10.5 Å for its relaxation. PBE0's exact exchange is cut off at 7 Å in both phases. No larger or smaller molecule was tried in the vapour. Its vibrations weren't calculated, so it has no vapour pressure, and the crystal's stability is untested.", "known_errors": ["In a check against measurements, rev-vdW-DF2 met our marks for enthalpies and temperatures, but missed our mark for changes between like compounds. They're mostly halides, carbonyls, cyclopentadienyls and β-diketonates, with no amide or alkoxide. Some vibrations, single points and gases' shapes were redone after its first scores.", "On 69 measured crystals the enthalpy's mean error was 13% in rev-vdW-DF2, 13% in r²SCAN-D4, 19% in r²SCAN+rVV10 and 11% in PBE0-D4, with biases of +8%, +3%, +17% and +3%. Part of that is the measurements', as two of one compound differ by 13% on average, in the 39 that have several. In rev-vdW-DF2 the change between 92 like pairs was off by 14 kJ/mol (81% of its mean size), with the right sign in 40 of the 53 changes of 10 kJ/mol or more.", "On 29, the kelvins at which a measured pressure is reached were off by 8%, 12%, 8% and 12%, in that order of methods, and the pressures by a mean 1.0, 1.6, 1.0 and 1.7 powers of ten. For the 16 metal-organics, hypothetical packings included, log10 of the calculated pressure over the measured one averaged +1.2, +1.9, +0.1 and +2.4, and 9 M(acac)3's entropies of sublimation were 12 to 20% too high, which r²SCAN+rVV10's high enthalpies offset.", "Hypothetical packings were off by 24% in 25 enthalpies and 15% in 6 temperatures, in rev-vdW-DF2. The worst temperature, ZrBr4's, was off by -44%.", "A second DFT program, our DFT code, repeated 44 early crystals' static energies on the same structures. It differed by a mean 1.5% in r²SCAN+rVV10, but was always lower in rev-vdW-DF2: by 4 to 7% for compounds with carbon, and by up to 18% for halides.", "In small crystals, 680 eV (six tested) or finer grids (five) moved the static energies by 0.6% at most. Another 3 Å on the least vacuum and the mesh's least repeat (eleven) moved them by up to 0.3%, or 2% in SbI3. A larger cell for the vibrations moved six crystals' entropies by up to 1.6%, and their lowest optical modes by up to 7%, but in 39 whose first cell had forces of over 0.04 eV/Å it moved the entropy by up to 6%, and in 17 of those a low mode by 10 to 58%. ", "For a random 30 early molecules of over 35 atoms, a longer search of the gas's shapes, from another seed, gained at most 0.6 kJ/mol (0.3% of the static energy). "], "spin": {"net_unpaired_electrons": "2", "about": "The lowest that was found in r²SCAN, for the molecule in its starting shape. It's held in both phases, with the crystal's molecules parallel.", "others_in_kJ_per_mol_above_it": {"0": 114}}, "sublimation": [{"change": "V(iPr-amd)(C5Me5)Cl, crystal → V(iPr-amd)(C5Me5)Cl, gas", "static_energy_kJ_per_mol": {"rev-vdW-DF2": 129.9, "r²SCAN-D4": 115.8, "r²SCAN+rVV10": 135.5, "PBE0-D4": 109.5, "range": "26.0 kJ/mol, 21% of their mean size"}, "enthalpy_at_298_K_kJ_per_mol_guessed_as_2RT_less": {"rev-vdW-DF2": 124.9, "r²SCAN-D4": 110.8, "r²SCAN+rVV10": 130.5, "PBE0-D4": 104.5, "range": "26.0 kJ/mol, 22% of their mean size"}}], "parts_of_the_first_static_energy_kJ_per_mol": {"parting_the_rigid_molecules_in_rev-vdW-DF2": 136.1, "their_relaxing_in_the_gas_in_rev-vdW-DF2": -6.2, "the_D4_term_of_r²SCAN-D4": 73.8, "the_D4_term_of_PBE0-D4": 116.7}, "in_rev-vdW-DF2": {"mean_bonds_Å": {"measured": {"V–Cl": 2.308, "V–N": 2.052, "V–C": 2.315}, "relaxed_crystal": {"V–Cl": 2.305, "V–N": 2.048, "V–C": 2.309}, "gas": {"V–Cl": 2.272, "V–N": 2.041, "V–C": 2.305}}, "crystal": {"density_g_per_cm3": 1.257, "short_contacts_between_molecules_Å": {"C···H": 2.66, "H···H": 2.12, "C···C": 3.44}, "space_group": "P2_1/c", "hall_symbol": "-P 2ybc", "cell_Å_and_degrees": [12.811, 9.037, 20.703, 90.0, 126.843, 90.0], "fractional_sites": "V 0.2822 0.2918 0.0475; Cl 0.3147 0.5298 0.0963; N 0.4621 0.2626 0.0707; N 0.2826 0.3121 0.9503; C 0.6298 0.3111 0.2137; C 0.6628 0.1047 0.1462; C 0.1121 0.4855 0.8556; C 0.1297 0.2389 0.8062; C 0.4888 0.3046 0.9606; C 0.3958 0.9549 0.1392; C 0.3335 0.2084 0.2235; C 0.1713 0.9558 0.9551; C 0.0666 0.3525 0.0890; C 0.9578 0.1962 0.9190; C 0.6025 0.2581 0.1349; C 0.2047 0.3642 0.8670; C 0.4124 0.2913 0.9941; C 0.2853 0.0625 0.0987; C 0.2564 0.1716 0.1356; C 0.1823 0.0634 0.0139; C 0.1347 0.2397 0.0736; C 0.0884 0.1725 0.9982; H 0.5856 0.4202 0.2057; H 0.7355 0.3182 0.2617; H 0.5885 0.2328 0.2337; H 0.7702 0.1133 0.1841; H 0.6286 0.0549 0.0879; H 0.6371 0.0293 0.1764; H 0.0433 0.4412 0.8662; H 0.0552 0.5298 0.7938; H 0.1665 0.5768 0.8987; H 0.1957 0.1532 0.8118; H 0.0713 0.2822 0.7439; H 0.0628 0.1861 0.8160; H 0.4383 0.2476 0.9021; H 0.5868 0.2569 0.0014; H 0.5011 0.4210 0.9500; H 0.3621 0.8446 0.1424; H 0.4755 0.9890 0.2011; H 0.4355 0.9415 0.1049; H 0.3347 0.3287 0.2326; H 0.4351 0.1696 0.2583; H 0.2892 0.1559 0.2500; H 0.2540 0.9650 0.9521; H 0.0811 0.9732 0.8938; H 0.1703 0.8410 0.9732; H 0.0320 0.3019 0.1215; H 0.9808 0.3998 0.0327; H 0.1326 0.4441 0.1266; H 0.9640 0.2004 0.8682; H 0.9111 0.2992 0.9181; H 0.8914 0.1040 0.9069; H 0.6505 0.3366 0.1190; H 0.2712 0.4138 0.8554"}, "gas": {"V(iPr-amd)(C5Me5)Cl": {"search": "The learned potential OrbMol-v2 relaxed 32 shaken starts, with any groups turned, and no other isomer tried. DFT relaxed the shape that it has in the crystal's start, and the potential's lowest. They ended within 0.3 kJ/mol. One ring was then turned halfway to its next atom and it was relaxed again, which gained under 0.3 kJ/mol, if anything.", "ligand_atoms_at_bonding_distance": "V has 5 C and 1 Cl and 2 N", "dipole_D_in_r²SCAN": 3.83, "structure_Å": "V 0.198 -0.340 -0.104; Cl 1.547 -2.009 0.644; N 0.833 1.213 1.039; N -0.881 -0.041 1.615; C 3.159 1.573 0.384; C 1.717 3.543 1.047; C -1.920 -2.149 2.293; C -3.259 0.003 2.296; C -0.063 1.550 3.382; C 0.422 2.355 -2.264; C 2.105 -0.322 -2.930; C -2.394 1.510 -1.184; C 0.206 -2.791 -2.421; C -2.615 -1.704 -1.407; C 2.007 2.052 1.268; C -1.878 -0.633 2.498; C -0.054 0.929 2.009; C -0.010 0.940 -2.041; C 0.714 -0.241 -2.380; C -1.306 0.556 -1.572; C -0.137 -1.363 -2.134; C -1.390 -0.874 -1.640; H 3.375 0.510 0.568; H 4.068 2.161 0.584; H 2.903 1.691 -0.680; H 2.592 4.151 1.328; H 0.857 3.880 1.645; H 1.490 3.739 -0.011; H -2.237 -2.392 1.268; H -2.635 -2.611 2.992; H -0.926 -2.589 2.454; H -3.985 -0.406 3.017; H -3.632 -0.203 1.281; H -3.218 1.095 2.425; H -1.090 1.775 3.704; H 0.517 2.479 3.408; H 0.372 0.856 4.121; H 1.515 2.470 -2.246; H -0.005 3.030 -1.508; H 0.073 2.707 -3.252; H 2.692 -1.107 -2.427; H 2.645 0.628 -2.816; H 2.088 -0.564 -4.008; H -2.029 2.286 -0.492; H -3.227 0.993 -0.689; H -2.804 2.027 -2.070; H 1.274 -2.988 -2.254; H -0.027 -3.045 -3.471; H -0.357 -3.483 -1.778; H -3.289 -1.249 -0.668; H -2.364 -2.716 -1.055; H -3.188 -1.820 -2.344; H 2.331 1.918 2.319; H -1.575 -0.454 3.547"}}}, "run_times": ["r²SCAN single point on a molecule, to choose its spin, in VASP, 2 runs (54 atoms): 121 to 168 s each on 16 vCPUs (AMD EPYC).", "rev-vdW-DF2 relaxation of a crystal and its cell in VASP (216 atoms): 5,114 s on 32 vCPUs (Intel Xeon).", "single points on a crystal, up to r²SCAN+rVV10, in VASP (216 atoms): 868 s on 32 vCPUs (AMD EPYC).", "single points on a crystal, up to PBE0, in VASP (216 atoms): 7,526 s on 32 vCPUs (Intel Xeon).", "rev-vdW-DF2 single point on a molecule in its crystal's shape, in VASP (54 atoms): 860 s on 16 vCPUs (AMD EPYC).", "a search of a molecule's shapes, with the learned potential OrbMol-v2 (54 atoms): 225 s on 8 vCPUs (AMD EPYC).", "rev-vdW-DF2 relaxation of a molecule in VASP, 3 runs (54 atoms): 1,517 to 2,630 s each on 16 vCPUs (AMD EPYC).", "single points on a molecule, up to r²SCAN+rVV10, in VASP (54 atoms): 2,472 s on 16 vCPUs (AMD EPYC).", "single points on a molecule, up to PBE0, in VASP (54 atoms): 2,639 s on 16 vCPUs (AMD EPYC)."]}